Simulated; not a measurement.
{"formula": "Rb2CePd3S6", "space_group": "Fmmm", "property": "relaxed structure and formation energy", "method": {"name": "r²SCAN+rVV10", "program": "dft", "known_error": "On compounds with a large volume per atom in our tests, it missed measured formation enthalpies by 0.06 eV per atom and volumes by 1.7% on average. Its competing phases and elements may have used any of our builds. Put on one zero, their energies agreed within 0.13 meV per atom in nine of ten, but about one magnetic run in fifty ended in another state."}, "notes": ["The hull is built from a list of measured and predicted phases of these elements, in the same method. Most of those were relaxed by a learned potential and then loosely by DFT, which in a few left the potential's cell as it was.", "In our tests the cohesive energies of 22 transition metals missed by 0.4 eV per atom on average, and a compound carries its elements' errors in proportion.", "A label such as Rb1 counts that element's sites, in the structure's order.", "Our list of phases has no other structure of this formula, so none was compared.", "r²SCAN leaves the 4f electron of trivalent Ce at the Fermi level, which can make an insulator a metal. A partly filled 4f shell has several states in r²SCAN, and a calculation can end in one that is up to 0.1 eV per atom above the lowest."], "caution": "Some of these results are doubtful; see the notes after them.", "values": {"formation_energy_eV_per_atom": -1.179, "energy_above_hull_meV_per_atom": 0, "cohesive_energy_eV_per_atom": 4.33, "band_gap_eV": 0.91, "gap_is_direct": false, "least_direct_gap_eV": 0.96, "density_g_per_cm3": 4.61, "volume_Å3_per_atom": 24.7, "magnetic_order": "none", "dimensions_of_bonding": 3, "is_polar": false, "nearest_neighbours_Å": {"Pd–S": 2.34, "Ce–S": 2.75, "Rb–S": 3.27}, "neighbours": {"Rb1": "8 S at 3.27 Å", "Rb2": "10 S (2 at 3.59, 4 at 3.65 and 4 at 3.68 Å)", "Ce": "6 S (4 at 2.75 and 2 at 2.78 Å) and 6 Pd (2 at 3.33, 2 at 3.34 and 2 at 3.37 Å) [CeS₆ trigonal prism]", "Pd1 and Pd2": "4 S at 2.34 to 2.36 Å, 2 Pd at 3.09 to 3.14 Å and 2 Ce at 3.33 to 3.37 Å [PdS₄ square, angles 86 to 94°]", "S1 and S2": "2 Pd at 2.34 to 2.36 Å (82 to 84° apart), 1 Ce at 2.75 to 2.78 Å and 3 Rb at 3.27 to 3.68 Å"}, "lowest_mixture_of_other_formulas": [{"formula": "Rb2Pd3S4", "space_group": "Fddd", "share_of_atoms": 0.682, "formation_energy_eV_per_atom": -0.852, "structure_is_from": "the Materials Project"}, {"formula": "RbCe2S6", "space_group": "Immm", "share_of_atoms": 0.136, "formation_energy_eV_per_atom": -1.725, "structure_is_by_analogy": true}, {"formula": "Ce3S5", "space_group": "Pnma", "share_of_atoms": 0.121, "formation_energy_eV_per_atom": -2.321, "structure_is_by_analogy": true}, {"formula": "CePd3S4", "space_group": "Pm-3n", "share_of_atoms": 0.061, "formation_energy_eV_per_atom": -1.092, "structure_is_by_analogy": true}], "energy_above_that_mixture_meV_per_atom": -15}, "structure": {"cell": {"a": 9.781, "b": 14.294, "c": 16.963}, "sites": [["Rb", "8f", 0.25, 0.25, 0.25], ["Rb", "8h", 0, 0.2037, 0], ["Ce", "8i", 0, 0, 0.3313], ["Pd", "8g", 0.3241, 0, 0], ["Pd", "16n", 0.1606, 0, 0.1558], ["S", "16m", 0, 0.1118, 0.1972], ["S", "32p", 0.1933, 0.1128, 0.4005]], "relaxed_in": "r²SCAN+rVV10", "before_relaxation": {"source": "a guess, made by putting other elements into another crystal's structure, and relaxing or resizing it with learned potentials", "space_group": "Fmmm", "cell": {"a": 9.87, "b": 14.828, "c": 17.087}, "sites": [["Rb", "8f", 0.25, 0.25, 0.25], ["Rb", "8h", 0, 0.1914, 0], ["Ce", "8i", 0, 0, 0.3327], ["Pd", "8g", 0.32, 0, 0], ["Pd", "16n", 0.1595, 0, 0.1569], ["S", "16m", 0, 0.1076, 0.1994], ["S", "32p", 0.1954, 0.108, 0.4]]}}, "notes_on_the_results": {"notes": ["DFT reaches this structure both by itself and after a learned potential has taken the relaxation's first steps. No distortion of lower symmetry was looked for, except any that an order of spins or orbitals brings, so the crystal may be unstable against one.", "Through its 6 S, Ce shares edges with 6 Pd. Through its 4 S, each Pd shares edges with 2 Ce and 2 Pd. That count leaves out Rb.", "The formation energy is relative to bcc Rb, fcc Ce, fcc Pd (ferromagnetic in r²SCAN+rVV10, unlike the real metal; the moments lower that metal by about 10 meV per Pd atom) and orthorhombic S₈.", "No moments survive from a start with parallel spins.", "The band gap is indirect, from a point near k = (0.67, 0, 0) to Γ. The least direct gap lies at a point near k = (0.35, 0, 1). Here k is in the reciprocal axes of the conventional cell.", "At its size, the gap in r²SCAN+rVV10 is typically 20 to 40% too narrow, by our tests, and can be under half the real one.", "Its Ce comes out tetravalent, with no moment, which is doubtful in a compound without N, O, F or Cl: in our tests Ce was trivalent in all 30 such compounds that had a gap and a measured structure, though most of their formulas ask for that. So the real crystal, if it exists, may have moments on Ce, and then a narrower gap or none, whatever the method's usual error."]}, "run_times": {"relaxation_and_ground_state": ["The learned potential PET-MAD, first guess at the structure, which DFT may not use (24 atoms): 15 s on 4 vCPUs (AMD EPYC).", "r²SCAN+rVV10 single point, 2 runs (24 atoms, 16 k-points, spin-polarised): 58 to 60 s each on 4 vCPUs (Intel Xeon).", "r²SCAN+rVV10 single point, 3 runs (24 atoms): from 15 s (72 k-points) to 46 s (128 k-points) on 16 vCPUs (Intel Xeon), summing to 86 s.", "r²SCAN+rVV10 relaxation, 2 runs (24 atoms, 5 steps): 16 s (16 k-points) and 20 s (32 k-points) on 16 vCPUs (Intel Xeon).", "r²SCAN+rVV10 single point with band energies, 2 runs (24 atoms, 45 k-points): 17 s (bands at 43 k-points) and 27 s (bands at 53 k-points) on 16 vCPUs (Intel Xeon).", "Together these used 53 vCPU-minutes."]}}